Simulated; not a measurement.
{"formula": "BaSr3Sb2O", "space_group": "I4mm", "property": "relaxed structure and formation energy", "method": {"name": "r²SCAN+rVV10", "program": "dft", "known_error": "On compounds with a large volume per atom in our tests, it missed measured formation enthalpies by 0.06 eV per atom and volumes by 1.7% on average. Its competing phases and elements may have used one too. Put on one zero, their energies agreed within 0.13 meV per atom in nine of ten, but about one magnetic run in fifty ended in another state."}, "notes": ["A learned potential took the relaxation's first steps, and DFT finished it. No distortion of lower symmetry was looked for, except any that an order of spins or orbitals brings, so the crystal may be unstable against one.", "The values with spin–orbit coupling rest on a further run, with no atom moved. All the others leave it out.", "The hull is built from a list of measured and predicted phases of these elements, in the same method. Most of those were relaxed by a learned potential and then loosely by DFT, which in a few left the potential's cell as it was.", "A label such as Sr1 counts that element's sites, in the structure's order.", "Our list of phases has no other structure of this formula, so none was compared.", "Without spin–orbit coupling, a narrow gap in r²SCAN+rVV10 of a compound of Sb, Te, Hg or Tl can be too wide as well as too narrow.", "With spin–orbit coupling a gap in r²SCAN+rVV10 is usually too narrow, so it needn't be nearer the real one than the gap without."], "structure": {"cell": {"a": 5, "c": 17.686}, "sites": [["Ba", "2a", 0, 0, 0], ["Sr", "2a", 0, 0, 0.3366], ["Sr", "4b", 0, 0.5, 0.1767], ["Sb", "2a", 0, 0, 0.5397], ["Sb", "2a", 0, 0, 0.8085], ["O", "2a", 0, 0, 0.1905]], "relaxed_in": "r²SCAN+rVV10", "before_relaxation": {"source": "a calculated one, made by putting other elements into a structure from the Materials Project or the Crystallography Open Database and relaxing it with the learned potential PET-OMat", "space_group": "I4mm", "cell": {"a": 5.055, "c": 17.873}, "sites": [["Ba", "2a", 0, 0, 0], ["Sr", "2a", 0, 0, 0.3376], ["Sr", "4b", 0, 0.5, 0.1785], ["Sb", "2a", 0, 0, 0.5417], ["Sb", "2a", 0, 0, 0.8098], ["O", "2a", 0, 0, 0.1933]]}}, "values": {"formation_energy_eV_per_atom": -1.865, "energy_above_hull_meV_per_atom": 0, "cohesive_energy_eV_per_atom": 4.22, "band_gap_eV": 1.09, "gap_is_direct": true, "least_direct_gap_eV": 1.09, "density_g_per_cm3": 4.96, "volume_Å3_per_atom": 31.58, "magnetic_order": "none", "formation_energy_with_spin_orbit_eV_per_atom": -1.866, "band_gap_with_spin_orbit_eV": 0.9, "least_direct_gap_with_spin_orbit_eV": 0.9, "dimensions_of_bonding": 3, "is_polar": true, "nearest_neighbours_Å": {"Sr–O": 2.51, "Ba–O": 3.37, "Ba–Sb": 3.39, "Sr–Sb": 3.42}, "neighbours": {"Ba": "1 O at 3.37 Å and 5 Sb (1 at 3.39 and 4 at 3.60 Å)", "Sr1": "1 O at 2.58 Å and 5 Sb (4 at 3.57 and 1 at 3.59 Å)", "Sr2": "2 O at 2.51 Å (169° apart) and 4 Sb (2 at 3.42 and 2 at 3.48 Å)", "Sb1": "5 Sr (4 at 3.48 and 1 at 3.59 Å) and 4 Ba at 3.60 Å", "Sb2": "1 Ba at 3.39 Å and 8 Sr (4 at 3.42 and 4 at 3.57 Å)", "O": "5 Sr (4 at 2.51 and 1 at 2.58 Å) and 1 Ba at 3.37 Å [OSr₅Ba octahedron, uneven bonds, angles 84 to 96°]"}, "shortest_distances_of_other_pairs_Å": {"Sr–Sr": 3.54}, "lowest_mixture_of_other_formulas": [{"formula": "Sr4Sb2O", "space_group": "I4/mmm", "share_of_atoms": 0.5, "formation_energy_eV_per_atom": -1.845, "structure_is_from": "the Materials Project"}, {"formula": "Ba2Sr2Sb2O", "space_group": "I4/mmm", "share_of_atoms": 0.5, "formation_energy_eV_per_atom": -1.883, "structure_is_from": "OQMD"}], "energy_above_that_mixture_meV_per_atom": -1}, "notes_on_the_results": {"notes": ["The formation energy is relative to bcc Ba, fcc Sr (ferromagnetic in r²SCAN+rVV10, unlike the real metal; the moments lower it by about 8 meV per atom), rhombohedral Sb and O₂ molecules.", "No moments survive from a start with parallel spins.", "The band gap is direct, at the zone-boundary point k = (0, 0, 1). Here k is in the reciprocal axes of the conventional cell."]}, "run_times": {"relaxation_and_ground_state": ["r²SCAN+rVV10 single point, 3 runs (7 atoms): from 10 s (32 k-points) to 15 s (75 k-points, spin-polarised) on 4 vCPUs (AMD EPYC), summing to 37 s.", "r²SCAN+rVV10 relaxation (7 atoms, 75 k-points, 5 steps): 18 s on 4 vCPUs (AMD EPYC).", "r²SCAN+rVV10 single point with band energies, 6 runs (7 atoms, 75 k-points): from 9 s (bands at 6 k-points) to 18 s (bands at 50 k-points) on 4 vCPUs (AMD EPYC), summing to 70 s.", "r²SCAN+rVV10+SOC single point with band energies (7 atoms, 32 k-points, bands at 7 k-points): 27 s on 4 vCPUs (AMD EPYC).", "r²SCAN+rVV10+SOC single point with band energies (7 atoms, 32 k-points, with a search for the band edges over many further k-points): 19 s on 16 vCPUs (AMD EPYC).", "Together these used 15 vCPU-minutes."]}}